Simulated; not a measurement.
{"material": "amorphous P₀.₉Nb₀.₁O₂.₅ on monolayer MoSe₂", "family": "amorphous insulators on monolayer channels", "design": {"channel": "MoSe2", "host": "P", "guest": "Nb", "share": 0.1, "nitrogen": 0}, "what": "one periodic stack of amorphous P₀.₉Nb₀.₁O₂.₅ and monolayer MoSe₂, with two interfaces", "formula": "Mo12Nb4H8O99P34Se24", "method": "A stack is periodic, with one perfect trigonal prismatic sheet of 12 formula units between the two faces of a film of the insulator. The film was melted and quenched alone by the learned potential PET-MAD, with every mass set to 25 u, and four hydrogens on each face, which extra anions balance (two H₂O in an oxide). Restraints kept it within 21 Å, the anions apart, and each hydrogen on an anion near its face. That potential, with D3's dispersion, laid the sheet on the film and set the stack's height. Then r²SCAN+rVV10 relaxed its atoms for up to about eight steps at Γ, and r²SCAN at one other k-point lined up the sheet and the film's middle by the potentials at their atoms. The insulator's edges are medians over 6 cells of the glass alone, which PET-MAD quenched and r²SCAN relaxed. They are from PBE0 with 1/ε∞ of exact exchange, in one snapshot of PET-MAD's zero-point and 300 K vibrations. The sheet is cut from the 2H crystal, as r²SCAN+rVV10 relaxes that. Its edges are the free sheet's in HSE06, each moved as spin–orbit coupling moves r²SCAN's. The code is our DFT code, but for the crystal, the spin–orbit shifts and the glass's ε∞, which are VASP's.", "check_against_measurements": {"summary": "This method failed its check, against 20 barriers for holes by photoemission on MoS₂ and WS₂ of one or more layers. A change of insulator was 1.31 eV off (root mean square), where 0.5 was allowed and predicting no change gives 1.28. The values were 1.0 eV off, and the worst, one each of TiO₂ and ZnO, 2.5 eV. Three changes of channel on silica were 0.95 eV off, against 0.57. Six conduction edges by internal photoemission were from 0.4 eV too low to 1.4 eV too high. These figures are from before hydrogen was tethered to the anions in the melt. The channel's gap, which the barrier for electrons subtracts, is unchecked, as are the density, the permittivity and the bonds.", "properties": {}}, "caveats": ["The barriers rest on the dipoles of the film's faces, which the potential and the assumed amount of hydrogen set, and the standard errors leave that out. The potential feels no long-range field, and nothing keeps a film unpolarised. So a stack's barriers are for the film's middle, between faces whose own can differ by 2 eV. An insulator that is grown on a sheet may meet it quite differently, and its screening of the sheet's gap isn't included.", "A stack has a gap if r²SCAN gives it over 0.3 eV at its one k-point. The others are averaged in, and the mean is unsound if they are the majority.", "By our own rule, a cell is partly crystallised if its cations' strongest Bragg peak is over half a perfect crystal's. Glassy ones have 0.15 to 0.4 of it, and some lie between.", "The hybrid's gaps of these glasses can miss those of real films by about 2 eV either way. Silica's is 9.9 eV against a measured 8.9 (Afanas'ev and Stesmans, 2000).", "The quick quench leaves defects in some films, such as molecules of water, or silicon with under four anions."], "this_stack": {"electron_barrier_ev": null, "hole_barrier_ev": null, "r2scan_gap_at_one_k_point_ev": 0.163}, "mean_of_all_stacks": {"electron_barrier_ev": null, "hole_barrier_ev": null, "percent_with_a_gap": 6.25}, "partly_crystallised": false, "strongest_bragg_peak_of_the_cations": 0.194, "closest_pair_across_without_hydrogen": {"atoms": "Se–O", "angstrom": 2.76}, "hydrogens_on_no_anion": 0, "oxygens_with_two_or_more_hydrogens": 1, "quench_ps": 14.7, "structure_from_learned_potential": {"lattice_angstrom": [[11.46, 0.0, 0.0], [-5.73, 9.924, 0.0], [0.0, 0.0, 27.657]], "sites_fractional": [["Mo", 0.1632, 0.6654, 0.0488], ["Se", 0.8287, 0.3301, 0.9893], ["Se", 0.8295, 0.3328, 0.1092], ["Mo", 0.3302, 0.9986, 0.049], ["Se", 0.9966, 0.6653, 0.9885], ["Se", 0.9962, 0.6646, 0.1081], ["Mo", 0.1627, 0.1651, 0.0486], ["Se", 0.8311, 0.833, 0.9908], ["Se", 0.8304, 0.8312, 0.1092], ["Mo", 0.3289, 0.497, 0.0502], ["Se", 0.9943, 0.1639, 0.9901], ["Se", 0.9977, 0.1661, 0.1098], ["Mo", 0.4963, 0.8312, 0.0504], ["Se", 0.1629, 0.4971, 0.9895], ["Se", 0.1621, 0.4991, 0.1094], ["Mo", 0.4962, 0.3312, 0.0491], ["Se", 0.1637, 0.9986, 0.9885], ["Se", 0.1634, 0.9995, 0.1083], ["Mo", 0.6628, 0.6645, 0.0495], ["Se", 0.3297, 0.3319, 0.9889], ["Se", 0.3285, 0.3295, 0.1089], ["Mo", 0.8298, 0.9986, 0.0507], ["Se", 0.4937, 0.6628, 0.9913], ["Se", 0.4965, 0.6644, 0.1102], ["Mo", 0.6629, 0.1649, 0.0499], ["Se", 0.3316, 0.832, 0.9893], ["Se", 0.3285, 0.8318, 0.1094], ["Mo", 0.8293, 0.498, 0.0485], ["Se", 0.4974, 0.1653, 0.989], ["Se", 0.4956, 0.1648, 0.1092], ["Mo", 0.9976, 0.832, 0.0491], ["Se", 0.6618, 0.4978, 0.9892], ["Se", 0.6634, 0.4981, 0.1089], ["Mo", 0.9954, 0.3309, 0.0495], ["Se", 0.6634, 0.9979, 0.9914], ["Se", 0.6624, 0.9986, 0.1105], ["P", 0.1354, 0.7348, 0.5073], ["O", 0.2151, 0.0419, 0.4922], ["O", 0.7505, 0.8068, 0.831], ["O", 0.3852, 0.8158, 0.7726], ["O", 0.362, 0.0875, 0.6441], ["O", 0.8557, 0.2692, 0.406], ["O", 0.2456, 0.4387, 0.635], ["O", 0.8942, 0.6351, 0.7327], ["P", 0.7316, 0.8819, 0.7888], ["P", 0.1157, 0.4291, 0.6555], ["O", 0.2394, 0.1603, 0.7472], ["P", 0.4122, 0.8502, 0.4712], ["P", 0.4851, 0.8154, 0.7338], ["O", 0.7623, 0.8262, 0.2947], ["P", 0.0846, 0.2508, 0.3601], ["P", 0.6584, 0.6936, 0.8727], ["O", 0.7947, 0.7291, 0.2182], ["O", 0.1453, 0.7367, 0.7477], ["P", 0.738, 0.083, 0.8574], ["O", 0.5579, 0.0391, 0.6405], ["O", 0.2573, 0.6388, 0.3436], ["O", 0.1027, 0.8288, 0.5378], ["O", 0.6255, 0.9711, 0.8852], ["P", 0.3885, 0.755, 0.3655], ["O", 0.4932, 0.0003, 0.4516], ["P", 0.3933, 0.4296, 0.2601], ["O", 0.7423, 0.017, 0.8047], ["O", 0.2772, 0.2424, 0.6313], ["O", 0.3106, 0.0751, 0.2228], ["O", 0.64, 0.4416, 0.6878], ["O", 0.7619, 0.6565, 0.8927], ["O", 0.4243, 0.2227, 0.5648], ["O", 0.8378, 0.9091, 0.752], ["O", 0.9366, 0.2314, 0.7362], ["O", 0.4323, 0.3681, 0.7856], ["O", 0.5859, 0.792, 0.7692], ["O", 0.262, 0.4208, 0.2603], ["O", 0.1448, 0.406, 0.3695], ["P", 0.8221, 0.759, 0.3334], ["P", 0.5471, 0.1321, 0.4874], ["P", 0.5209, 0.592, 0.3439], ["O", 0.5843, 0.9734, 0.725], ["O", 0.9076, 0.5717, 0.5905], ["O", 0.4101, 0.3209, 0.288], ["Nb", 0.7381, 0.4223, 0.7286], ["O", 0.0137, 0.1766, 0.4099], ["O", 0.4646, 0.4495, 0.211], ["O", 0.135, 0.6186, 0.5271], ["O", 0.7816, 0.078, 0.67], ["O", 0.499, 0.7199, 0.3541], ["O", 0.4827, 0.4864, 0.6213], ["O", 0.6587, 0.7896, 0.9122], ["P", 0.2984, 0.9286, 0.3348], ["O", 0.3646, 0.3874, 0.7026], ["O", 0.2586, 0.8841, 0.281], ["O", 0.2724, 0.84, 0.4804], ["O", 0.3771, 0.7636, 0.4197], ["O", 0.0817, 0.5137, 0.6214], ["P", 0.232, 0.7338, 0.7921], ["O", 0.688, 0.4784, 0.2353], ["O", 0.837, 0.6546, 0.2978], ["Nb", 0.0495, 0.0018, 0.7597], ["O", 0.9208, 0.436, 0.7756], ["O", 0.3416, 0.8883, 0.6856], ["P", 0.7721, 0.8497, 0.2372], ["O", 0.1986, 0.8501, 0.3717], ["O", 0.1267, 0.209, 0.8939], ["O", 0.9786, 0.9614, 0.5271], ["O", 0.0623, 0.9047, 0.8027], ["O", 0.423, 0.4686, 0.3705], ["P", 0.3256, 0.154, 0.6021], ["O", 0.0575, 0.8765, 0.7088], ["P", 0.9589, 0.5799, 0.4272], ["O", 0.0286, 0.3184, 0.8384], ["O", 0.938, 0.1949, 0.3365], ["O", 0.4211, 0.8856, 0.3392], ["P", 0.3854, 0.956, 0.6387], ["P", 0.8662, 0.1425, 0.3896], ["O", 0.8755, 0.5926, 0.3909], ["O", 0.292, 0.178, 0.4166], ["O", 0.1365, 0.8393, 0.2031], ["P", 0.1079, 0.9717, 0.5346], ["P", 0.0316, 0.7337, 0.7149], ["P", 0.8288, 0.2963, 0.4618], ["O", 0.3744, 0.0813, 0.3357], ["O", 0.5065, 0.5729, 0.2885], ["O", 0.5863, 0.2732, 0.7705], ["O", 0.443, 0.718, 0.695], ["Nb", 0.0558, 0.4054, 0.7761], ["O", 0.18, 0.2176, 0.3387], ["P", 0.1876, 0.9407, 0.2428], ["O", 0.0309, 0.7011, 0.4626], ["O", 0.1312, 0.4732, 0.7066], ["P", 0.3596, 0.3979, 0.646], ["O", 0.8806, 0.2427, 0.4975], ["O", 0.5727, 0.1046, 0.5357], ["O", 0.013, 0.4894, 0.3168], ["O", 0.5516, 0.3388, 0.8578], ["O", 0.881, 0.4486, 0.673], ["P", 0.0271, 0.1882, 0.8567], ["O", 0.0017, 0.0834, 0.6888], ["O", 0.2196, 0.7917, 0.8371], ["O", 0.0573, 0.6917, 0.6635], ["O", 0.9364, 0.6186, 0.2219], ["O", 0.8862, 0.4532, 0.4617], ["O", 0.0919, 0.9658, 0.2715], ["O", 0.0243, 0.1128, 0.8103], ["O", 0.3439, 0.8986, 0.5903], ["O", 0.6921, 0.2205, 0.7036], ["O", 0.6734, 0.2401, 0.4572], ["P", 0.5686, 0.3676, 0.806], ["O", 0.5579, 0.3285, 0.3759], ["O", 0.4711, 0.7975, 0.5042], ["P", 0.9332, 0.1633, 0.6892], ["O", 0.7496, 0.0097, 0.3943], ["P", 0.8095, 0.6107, 0.2424], ["O", 0.8392, 0.4832, 0.8812], ["O", 0.0004, 0.2784, 0.6483], ["O", 0.1994, 0.586, 0.7939], ["O", 0.653, 0.8438, 0.2162], ["P", 0.3151, 0.1901, 0.4723], ["O", 0.5292, 0.5921, 0.8533], ["O", 0.7434, 0.2113, 0.8498], ["Nb", 0.3966, 0.2606, 0.3577], ["P", 0.6505, 0.0858, 0.6848], ["O", 0.6685, 0.6498, 0.3587], ["P", 0.1077, 0.5192, 0.3555], ["O", 0.6882, 0.5031, 0.7876], ["O", 0.4552, 0.1908, 0.4741], ["O", 0.8774, 0.1013, 0.8795], ["O", 0.9066, 0.9804, 0.2279], ["O", 0.18, 0.0388, 0.5835], ["O", 0.3068, 0.3001, 0.4943], ["P", 0.3082, 0.3131, 0.7533], ["P", 0.9625, 0.5516, 0.6348], ["O", 0.0816, 0.5612, 0.4067], ["O", 0.2149, 0.358, 0.7714], ["H", 0.0218, 0.7129, 0.2151], ["H", 0.3407, 0.1524, 0.2441], ["H", 0.9874, 0.9827, 0.245], ["H", 0.5581, 0.4601, 0.2167], ["H", 0.9086, 0.5186, 0.8568], ["H", 0.7717, 0.5778, 0.8814], ["H", 0.64, 0.8678, 0.8996], ["H", 0.7795, 0.3899, 0.8713]]}, "structure_after_r2scan": {"lattice_angstrom": [[11.46, 0.0, 0.0], [-5.73, 9.924, 0.0], [0.0, 0.0, 27.657]], "sites_fractional": [["Mo", 0.1473, 0.6443, 0.0474], ["Se", 0.8156, 0.3086, 0.9872], ["Se", 0.8164, 0.3105, 0.108], ["Mo", 0.3165, 0.9752, 0.0477], ["Se", 0.9818, 0.6451, 0.9871], ["Se", 0.9822, 0.6444, 0.1072], ["Mo", 0.1461, 0.1441, 0.0475], ["Se", 0.8169, 0.8109, 0.9889], ["Se", 0.8162, 0.8085, 0.1087], ["Mo", 0.3154, 0.4732, 0.0488], ["Se", 0.9797, 0.1431, 0.9885], ["Se", 0.9832, 0.1458, 0.1087], ["Mo", 0.4859, 0.813, 0.0482], ["Se", 0.1512, 0.4779, 0.9875], ["Se", 0.1501, 0.479, 0.1083], ["Mo", 0.4846, 0.313, 0.048], ["Se", 0.1507, 0.9788, 0.9871], ["Se", 0.1512, 0.9795, 0.1077], ["Mo", 0.6466, 0.6437, 0.0483], ["Se", 0.3155, 0.3094, 0.9872], ["Se", 0.3149, 0.3077, 0.1084], ["Mo", 0.8168, 0.9746, 0.0497], ["Se", 0.4792, 0.6413, 0.9889], ["Se", 0.4815, 0.6434, 0.1088], ["Mo", 0.6468, 0.1442, 0.0483], ["Se", 0.3176, 0.8101, 0.9873], ["Se", 0.3163, 0.8096, 0.1078], ["Mo", 0.8166, 0.4747, 0.0471], ["Se", 0.4822, 0.1445, 0.9874], ["Se", 0.4816, 0.1443, 0.1081], ["Mo", 0.9864, 0.8145, 0.0482], ["Se", 0.6496, 0.4776, 0.9876], ["Se", 0.6515, 0.478, 0.1077], ["Mo", 0.9853, 0.3136, 0.0479], ["Se", 0.6532, 0.9793, 0.9897], ["Se", 0.65, 0.9784, 0.1093], ["P", 0.1542, 0.7509, 0.5105], ["O", 0.258, 0.0658, 0.4918], ["O", 0.7186, 0.7925, 0.8295], ["O", 0.3597, 0.8064, 0.7677], ["O", 0.3557, 0.0981, 0.6416], ["O", 0.8836, 0.2759, 0.4083], ["O", 0.2223, 0.4377, 0.6364], ["O", 0.8681, 0.6318, 0.7316], ["P", 0.7048, 0.8715, 0.7875], ["P", 0.0923, 0.4285, 0.6566], ["O", 0.2156, 0.1596, 0.7482], ["P", 0.4361, 0.8774, 0.4761], ["P", 0.4619, 0.8075, 0.7302], ["O", 0.8103, 0.8401, 0.2984], ["P", 0.1143, 0.2603, 0.361], ["P", 0.6289, 0.6879, 0.8735], ["O", 0.8459, 0.7478, 0.2215], ["O", 0.1198, 0.727, 0.7437], ["P", 0.7074, 0.0739, 0.8559], ["O", 0.5459, 0.0438, 0.6387], ["O", 0.2975, 0.6494, 0.3517], ["O", 0.1156, 0.8502, 0.5337], ["O", 0.5949, 0.9645, 0.8848], ["P", 0.4281, 0.7727, 0.3706], ["O", 0.5054, 0.0285, 0.4572], ["P", 0.4249, 0.45, 0.2608], ["O", 0.7102, 0.0036, 0.8041], ["O", 0.2673, 0.2506, 0.632], ["O", 0.3417, 0.0739, 0.2205], ["O", 0.6106, 0.4321, 0.6876], ["O", 0.73, 0.6475, 0.8932], ["O", 0.4251, 0.2481, 0.5655], ["O", 0.8156, 0.9033, 0.7522], ["O", 0.9146, 0.2282, 0.7374], ["O", 0.4084, 0.3657, 0.7869], ["O", 0.5621, 0.783, 0.7652], ["O", 0.2936, 0.441, 0.2621], ["O", 0.176, 0.414, 0.374], ["P", 0.8589, 0.7627, 0.3367], ["P", 0.5731, 0.1645, 0.4912], ["P", 0.5538, 0.6045, 0.3462], ["O", 0.5573, 0.967, 0.7228], ["O", 0.8879, 0.5657, 0.5866], ["O", 0.4417, 0.3391, 0.2872], ["Nb", 0.7132, 0.4179, 0.7279], ["O", 0.0389, 0.1792, 0.4094], ["O", 0.4949, 0.4717, 0.2113], ["O", 0.1558, 0.6442, 0.5372], ["O", 0.7621, 0.0736, 0.6713], ["O", 0.5376, 0.7344, 0.36], ["O", 0.4638, 0.4992, 0.6251], ["O", 0.6377, 0.7902, 0.912], ["P", 0.3341, 0.9388, 0.3349], ["O", 0.3399, 0.3899, 0.7049], ["O", 0.2945, 0.8898, 0.2817], ["O", 0.2868, 0.8453, 0.4796], ["O", 0.4244, 0.7956, 0.4242], ["O", 0.059, 0.512, 0.622], ["P", 0.2085, 0.7329, 0.789], ["O", 0.716, 0.4943, 0.2359], ["O", 0.8701, 0.6574, 0.3005], ["Nb", 0.0269, 0.9976, 0.7609], ["O", 0.8944, 0.4333, 0.775], ["O", 0.3184, 0.8833, 0.676], ["P", 0.8148, 0.8624, 0.2407], ["O", 0.2364, 0.8624, 0.3727], ["O", 0.0956, 0.2025, 0.8943], ["O", 0.0102, 0.9923, 0.5096], ["O", 0.0375, 0.8996, 0.8042], ["O", 0.4547, 0.4787, 0.3714], ["P", 0.3231, 0.1719, 0.6013], ["O", 0.0338, 0.8743, 0.7091], ["P", 0.9846, 0.5728, 0.4329], ["O", 0.9985, 0.3126, 0.8392], ["O", 0.9694, 0.2112, 0.3368], ["O", 0.4578, 0.8974, 0.3404], ["P", 0.3763, 0.9659, 0.6328], ["P", 0.8934, 0.1513, 0.3887], ["O", 0.8906, 0.5663, 0.3968], ["O", 0.3297, 0.1936, 0.4148], ["O", 0.1665, 0.8366, 0.2049], ["P", 0.1305, 0.996, 0.5272], ["P", 0.005, 0.7302, 0.7131], ["P", 0.8533, 0.2927, 0.4649], ["O", 0.4067, 0.0917, 0.3343], ["O", 0.5376, 0.5912, 0.2906], ["O", 0.5588, 0.2676, 0.77], ["O", 0.4199, 0.7131, 0.6906], ["Nb", 0.0297, 0.4032, 0.7774], ["O", 0.209, 0.2287, 0.338], ["P", 0.2208, 0.942, 0.2431], ["O", 0.0474, 0.6994, 0.4657], ["O", 0.1066, 0.4718, 0.7079], ["P", 0.3407, 0.4049, 0.6485], ["O", 0.8888, 0.219, 0.4983], ["O", 0.5978, 0.1424, 0.5403], ["O", 0.0553, 0.5083, 0.3208], ["O", 0.528, 0.3331, 0.8577], ["O", 0.8539, 0.4464, 0.6709], ["P", 0.9966, 0.182, 0.8567], ["O", 0.9847, 0.0848, 0.6896], ["O", 0.2034, 0.8031, 0.8317], ["O", 0.0269, 0.6907, 0.6605], ["O", 0.9673, 0.618, 0.2249], ["O", 0.9321, 0.4511, 0.47], ["O", 0.1291, 0.9716, 0.2724], ["O", 0.9961, 0.1078, 0.8104], ["O", 0.3473, 0.9269, 0.5818], ["O", 0.6728, 0.2168, 0.705], ["O", 0.7034, 0.2582, 0.4591], ["P", 0.5438, 0.3621, 0.8059], ["O", 0.5931, 0.3406, 0.3725], ["O", 0.5, 0.8366, 0.5114], ["P", 0.9134, 0.1619, 0.6903], ["O", 0.7739, 0.02, 0.3903], ["P", 0.8443, 0.6194, 0.2444], ["O", 0.8079, 0.4748, 0.8812], ["O", 0.9772, 0.2775, 0.6495], ["O", 0.1713, 0.5845, 0.7956], ["O", 0.6918, 0.8504, 0.221], ["P", 0.3452, 0.2149, 0.4706], ["O", 0.4956, 0.5876, 0.8565], ["O", 0.7122, 0.2011, 0.8463], ["Nb", 0.431, 0.2722, 0.3553], ["P", 0.6315, 0.0836, 0.6848], ["O", 0.7011, 0.6568, 0.3601], ["P", 0.1452, 0.5321, 0.3605], ["O", 0.6639, 0.4976, 0.7879], ["O", 0.4947, 0.2377, 0.4768], ["O", 0.8462, 0.0931, 0.879], ["O", 0.9458, 0.996, 0.2307], ["O", 0.1808, 0.059, 0.5786], ["O", 0.3176, 0.3176, 0.4879], ["P", 0.2834, 0.312, 0.7552], ["P", 0.9376, 0.5488, 0.6327], ["O", 0.1167, 0.5714, 0.4119], ["O", 0.1899, 0.3558, 0.7739], ["H", 0.0542, 0.7114, 0.2171], ["H", 0.3692, 0.1547, 0.2395], ["H", 0.0272, 0.9977, 0.2466], ["H", 0.5875, 0.4799, 0.2163], ["H", 0.8721, 0.5061, 0.8549], ["H", 0.7403, 0.5694, 0.8814], ["H", 0.6135, 0.8668, 0.8991], ["H", 0.7427, 0.3824, 0.872]]}, "definitions": "The barrier for holes is the channel's valence edge less the insulator's, and that for electrons is the insulator's conduction edge less the channel's. By our own rule, the glass's valence edge passes over one filled level for every 20 anions, which in oxides usually puts it 0.2 to 0.7 eV under the highest, and with nitrogen can put it further. Its conduction edge passes over up to as many empty levels that are spread over fewer than ten atoms.", "notes_on_the_results": {"why_null": "Most of this design's stacks have no gap, so charge can cross their interfaces and pin the line-up. The mean barriers are left null, as are those of each stack with no gap."}, "run_times": ["r²SCAN and HSE06 on the channel in our DFT code, 2 runs (3 to 12 atoms): 10 to 58 s each on 16 vCPUs (AMD EPYC).", "melt, quench and vibrations of the glass with PET-MAD, 6 runs (105 atoms): 2,076 to 3,043 s each on 4 vCPUs (AMD EPYC).", "r²SCAN relaxation of the glass in our DFT code, 6 runs (105 atoms): 503 to 1,063 s each on 16 vCPUs (AMD EPYC, Intel Xeon).", "levels of the glass in our DFT code, once with HSE06 and twice with dielectric-dependent PBE0, 6 runs (105 atoms): 266 to 417 s each on 16 vCPUs (AMD EPYC, Intel Xeon).", "melt and quench of the film with PET-MAD, 16 runs (145 atoms): 1,840 to 4,997 s each on 4 vCPUs (AMD EPYC).", "relaxation of the sheet on the film with PET-MAD and D3, 16 runs (181 atoms): 551 to 871 s each on 4 vCPUs (AMD EPYC).", "r²SCAN+rVV10 relaxation of the stack in our DFT code, 16 runs (181 atoms): 89 to 230 s each on 16 vCPUs (AMD EPYC, Intel Xeon)."]}